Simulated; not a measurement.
{"formula": "AuRuF6", "space_group": "C2/m", "property": "magnetic ordering temperature, exchange couplings and magnons", "method": {"name": "r²SCAN+rVV10 fit to collinear orders' energies, with a classical Monte Carlo", "program": "The DFT code and UppASD 6.0.2", "known_error": "On insulators in our tests, it came within a quarter of the measured ordering temperature for 8 of 17, and was mostly too high."}, "notes": ["The couplings are from the energies of collinear orders, with the relaxed crystal held. 28 runs were made, in cells of up to 32 atoms. The k-meshes have 40 to 105 points.", "The magnons are from linear spin-wave theory without anisotropy.", "The Curie–Weiss temperature is much rougher than an ordering temperature, and can have the wrong sign where couplings compete.", "A coupling's neighbours are the number of such pairs that an atom of its first site has, on average.", "With the same couplings, quantum spins S would have mean-field and Curie–Weiss temperatures (S + 1)/S times as large as these classical ones.", "The values leave out spin–orbit coupling.", "The remaining notes are on the crystal's structure and ground state.", "Without a U, the gap in r²SCAN+rVV10 of a compound with moments on an open d shell can be several times too narrow.", "With spin–orbit coupling a gap in r²SCAN+rVV10 is usually too narrow, so it needn't be nearer the real one than the gap without.", "The magnetic orders were compared without spin–orbit coupling, which is strong on Ru, and can change which is lowest.", "r²SCAN+rVV10 can choose the wrong magnetic order, or give one to a crystal that really has none."], "caution": "Some of these results are doubtful; see the notes after them.", "structure": {"cell": {"a": 5.824, "b": 7.724, "c": 4.793, "beta": 94.38}, "sites": [["Au", "2a", 0, 0, 0], ["Ru", "2d", 0, 0.5, 0.5], ["F", "4i", 0.2071, 0, 0.6509], ["F", "8j", 0.1121, 0.3322, 0.7558]], "relaxed_in": "r²SCAN+rVV10", "starting_structure": "a calculated one from the Alexandria database"}, "values": {"neel_temperature_K": 15, "mean_field_temperature_K": 24, "curie_weiss_temperature_K": -16, "model_keeps_the_order": true, "magnon_bandwidth_meV": 5.0, "fastest_magnon_speed_km_per_s": 3.0, "slowest_magnon_speed_km_per_s": 0.77, "mean_spins_with_what_they_induce_μB": {"Ru": 3.0}, "chief_couplings": [{"pair": "Ru–Ru", "distance_Å": 4.79, "neighbours": 2, "spins": "opposed", "J_meV": -1.74}, {"pair": "Ru–Ru", "distance_Å": 4.84, "neighbours": 4, "spins": "parallel", "J_meV": -0.12}, {"pair": "Ru–Ru", "distance_Å": 5.82, "neighbours": 2, "spins": "parallel", "J_meV": 0.72}, {"pair": "Ru–Ru", "distance_Å": 6.65, "neighbours": 4, "spins": "opposed", "J_meV": 0.12}, {"pair": "Ru–Ru", "distance_Å": 6.96, "neighbours": 4, "spins": "opposed", "J_meV": -0.43}, {"pair": "Ru–Ru", "distance_Å": 7.25, "neighbours": 2, "spins": "opposed", "J_meV": 0.19}, {"pair": "Ru–Ru", "distance_Å": 7.82, "neighbours": 2, "spins": "opposed", "J_meV": -0.39}]}, "ground_state": {"method": "r²SCAN+rVV10", "program": "dft", "energy_above_hull_meV_per_atom": 57, "magnetic_order": "antiferromagnetic"}, "notes_on_the_results": {"notes": ["They are fitted to E = −Σ J e·e over pairs of unit vectors, so a positive J favours parallel spins. There are 9 couplings, out to 9.1 Å, which take in those of longer bonds. Of the couplings, 2 are too small to tell from none, and taken as none. The fit misses the energies by 0.07 meV per spin, where those energies span 5.3 meV per spin. So large a misfit could hide weak couplings that matter, so the results are rough.", "All of one atom's couplings add up to: Ru +6.08 meV. In such a sum each counts as positive where it favours this order. In the model, parallel spins lie 5.1 meV per spin above this order, with the structure held.", "In the model this order is stable against every small turn, so no spiral, canting or other order lies lower."]}, "run_times": {"this_property": ["r²SCAN+rVV10 single point, 28 runs (spin-polarised): from 9 s (16 atoms, 100 k-points) to 66 s (32 atoms, 48 k-points) on 16 vCPUs (Intel Xeon), summing to 12 min.", "UppASD, classical Heisenberg Monte Carlo temperature scan with the model's ground state and spin waves (2 spins and 20 couplings per cell, supercells of some thousands of spins): 19 s on 16 vCPUs (AMD EPYC).", "Together these used 3.3 vCPU-hours."]}}